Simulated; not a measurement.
{"formula": "LiTaO3", "space_group": "Pnma", "property": "point defect", "of": {"defect": "interstitial H"}, "method": {"name": "r²SCAN supercell at one k-point, searched from several starting structures in PBEsol, corrected for its size, and set against HSE06's band edges", "program": "VASP 6.6.1, with our DFT code for the band edges and the permittivity, and pydefect 0.10.1 for the correction", "known_error": "Hydrogen's levels were 0.07 eV from measured ones on average in eight semiconductors, though in wide gaps it came out deep where a shallow state is also seen; formation energies were 0.5 eV off for Schottky and Frenkel pairs, nearly all in halides, and a like calculation of neutral oxygen vacancies was 0.8 eV off."}, "notes": ["Charges from +1 to −1 were calculated, in a supercell of 80 atoms whose images lie 9.9 Å apart. There, at one mean-value k-point, away from Γ, VASP relaxed twelve defect structures with PBEsol, and then, with r²SCAN, the best at each charge that the defect held. A relaxation stops, often at its first step in the second functional, once it is predicted to gain under 4 meV more in the first or 8 meV in the second, and that gain is counted. One that runs out of steps may have up to 50 meV left. The size correction (after Kumagai and Oba) uses a static permittivity of 19 to 76 by axis.", "Only its likeliest places were calculated, so a lower one may have been missed. Only the nearest neighbours are listed, so longer bonds may be left out. In such a compound of Ta, HSE06's gap may be too wide as well as too narrow, and the levels' depths err with it. The edges' error also passes into the formation energies of charged states, and of those with a shallow or localised carrier.", "The remaining notes are on the crystal's structure and ground state.", "In a wide-gap oxide of Ti, V, Nb, Ta, Mo or W, the gap in r²SCAN is typically 0 to 15% below the measured edge of absorption, by our tests."], "values": {"host_band_gap_eV": 4.24, "stable_charges": [1, -1], "transition_levels": [{"charges": "+1/-1", "above_valence_band_eV": 3.74, "below_conduction_band_eV": 0.5}], "formation_energy_with_fermi_level_at_valence_band_top_eV": {"+1": -1.95, "-1": 5.54}, "formation_energy_with_fermi_level_in_mid_gap_eV": 0.17, "growth_for_these_energies": {"favours_the_defect": "most", "chemical_potentials_from_elements_at_0_K_eV": {"H": -0.71}, "in_equilibrium_with": ["H₂ gas at 1000 K and 1 bar"]}}, "structure": {"cell": {"a": 5.076, "b": 8.499, "c": 4.702}, "sites": [["Li", "4a", 0, 0, 0], ["Ta", "4c", 0.0564, 0.25, 0.4431], ["O", "4c", 0.3917, 0.25, 0.6924], ["O", "8d", 0.2022, 0.6023, 0.7068]], "relaxed_in": "r²SCAN", "starting_structure": "a calculated one from the Materials Project"}, "ground_state": {"method": "r²SCAN", "program": "our DFT code", "energy_above_hull_meV_per_atom": 111, "magnetic_order": "none"}, "notes_on_the_results": {"notes": ["Aligned by the mean electrostatic potential, HSE06's valence-band top lies 0.76 eV below r²SCAN's, and its conduction-band bottom 0.32 eV above r²SCAN's, whose gap is 3.16 eV with the supercell's settings. These values leave out spin–orbit coupling, which hardly changes the ground state's gap. Unless it is said below, a deep level stays put while those edges move, so its depth changes by that edge's shift.", "The level (+1/−1) takes more than one electron at once (negative U), and there the charge 0 lies 0.33 eV higher with its electron self-trapped (and its self-interaction taken out).", "At a charge of +1, it has 1 O at 0.97 Å. At a charge of −1, it has 1 Ta at 1.70 Å, 1 Li at 1.84 Å and 1 O at 1.93 Å.", "The following capture's numbers are only for information, and aren't settled, since one of its two states is never stable. At a charge of 0 the defect can capture a hole from the valence-band top, which frees 4.08 eV. The atoms then move, by 1.8 amu^½ Å in mass-weighted distance, and give 0.92 eV to phonons, so the emission peaks at 3.15 eV. Of that relaxation, 0.38 eV is the correction for the cell's size, mostly for the ions' polarisation beyond it. The motion and its forces are only those within the cell. By the forces that set off that motion, the phonons' mean energy is 74 meV, and so the Huang–Rhys factor is 12. That makes the band 0.62 eV wide at half its height in the cold, and 0.65 eV at 300 K. The two states' parabolas cross 2.7 eV up, which is the classical barrier to capture without light. Any error in HSE06's gap passes into these energies. This capture is at the level (+1/0), 4.08 eV above the valence-band top and 0.16 eV below the conduction-band bottom. That isn't among the levels above, since the state at a charge of 0 misses being stable by 0.33 eV where it comes nearest. In that state the electron traps itself. 42% of its orbital is on one Ta, with 23% on another Ta nearby. The first Ta's 7 bonds to O, of 1.94 to 2.92 Å, lengthen by between 0.00 and 0.09 Å.", "With the Fermi level at the valence-band top, the formation energy is 2.13 eV at a charge of 0. By these runs that charge is never stable.", "H₂ is taken as no richer than at 1000 K and 1 bar, and all else is at 0 K. Steam and hydrogen's other gaseous compounds are counted only as solids at 0 K, so in a crystal that hydrogen reduces easily the true formation energy is higher. With the Fermi level less than 1.95 eV above the valence-band top its energy is below zero, so it would form until it had pushed the Fermi level back.", "The remaining notes are on the crystal's structure and ground state.", "The crystal lies 111 meV per atom above another structure of this formula, a measured one (COD 2101846) in space group R3c."]}, "run_times": {"this_property": ["Our DFT code, r²SCAN single point (20 atoms, 48 k-points): 11 s on 4 vCPUs (AMD EPYC).", "Our DFT code, HSE06 single point (20 atoms, 32 k-points): 26 s on 16 vCPUs (AMD EPYC).", "Our DFT code, r²SCAN single point with band energies (20 atoms, 108 k-points, bands at 4 k-points): 16 s on 4 vCPUs (Intel Xeon Platinum 8488C).", "Our DFT code, r²SCAN DFPT Γ-point phonons, permittivity and Born charges with their ground state (20 atoms, 48 k-points, 192-point k-mesh for the field's response in a reduced basis): 4.0 min on 16 vCPUs (AMD EPYC).", "pydefect, finite-size charge corrections, 17 runs: 2 to 3 s each on 4 vCPUs (AMD EPYC), summing to 39 s.", "Its runs, timed or not, include those on the perfect crystal, and any on an element, but not those behind its hull of competing phases."]}}